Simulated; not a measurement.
{"formula": "Cs2Sn2As2Se", "space_group": "C2/m", "property": "relaxed structure and formation energy", "method": {"name": "r²SCAN+rVV10", "program": "dft"}, "notes": ["A learned potential took the relaxation's first steps, and DFT finished it. No distortion of lower symmetry was looked for, except any that an order of spins or orbitals brings, so the crystal may be unstable against one.", "The values with spin–orbit coupling rest on a further run, with no atom moved. All the others leave it out.", "The hull is built from a list of measured and predicted phases of these elements, in the same method. Most of those were relaxed by a learned potential and then loosely by DFT, which in a few left the potential's cell as it was.", "The states at the Fermi level are averaged over about 0.1 eV.", "Our list of phases has no other structure of this formula, so none was compared."], "structure": {"cell": {"a": 15.383, "b": 4.529, "c": 8.881, "beta": 124.38}, "sites": [["Cs", "4i", 0.4322, 0, 0.6487], ["Sn", "4i", 0.201, 0, 0.0856], ["As", "4i", 0.1768, 0, 0.7595], ["Se", "2a", 0, 0, 0]], "relaxed_in": "r²SCAN+rVV10", "before_relaxation": {"source": "a calculated one from the Alexandria database", "space_group": "C2/m", "cell": {"a": 15.367, "b": 4.821, "c": 8.951, "beta": 124.69}, "sites": [["Cs", "4i", 0.4346, 0, 0.6606], ["Sn", "4i", 0.2028, 0, 0.0791], ["As", "4i", 0.1887, 0, 0.7615], ["Se", "2a", 0, 0, 0]]}}, "values": {"formation_energy_eV_per_atom": -0.582, "energy_above_hull_meV_per_atom": 112, "cohesive_energy_eV_per_atom": 3.06, "band_gap_eV": 0.0, "states_at_fermi_level_per_eV_per_atom": 0.24, "unenhanced_sommerfeld_coefficient_mJ_per_K2_per_mol_of_atoms": 0.56, "density_g_per_cm3": 4.76, "volume_Å3_per_atom": 36.48, "magnetic_order": "none", "formation_energy_with_spin_orbit_eV_per_atom": -0.581, "band_gap_with_spin_orbit_eV": 0.0, "states_at_fermi_level_with_spin_orbit_per_eV_per_atom": 0.24, "dimensions_of_bonding": 3, "is_polar": false, "nearest_neighbours_Å": {"Sn–As": 2.7, "Sn–Se": 2.74, "Cs–Se": 3.5}, "neighbours": {"Cs": "2 Se at 3.50 Å and 4 As (2 at 3.77 and 2 at 4.01 Å) [distorted CsSe₂As₄ trigonal prism; 1 more As at 4.56 Å]", "Sn": "3 As (1 at 2.70 and 2 at 2.76 Å) and 1 Se at 2.74 Å [SnAs₃Se, with angles of 100, 105, 110 and 119°]", "As": "3 Sn (1 at 2.70 and 2 at 2.76 Å) and 4 Cs (2 at 3.77 and 2 at 4.01 Å)", "Se": "2 Sn at 2.74 Å (180° apart) and 4 Cs at 3.50 Å"}, "shortest_distances_of_other_pairs_Å": {"Sn–Sn": 3.51}, "lowest_mixture_of_other_formulas": [{"formula": "CsSn3As3", "space_group": "Pnma", "share_of_atoms": 0.474, "formation_energy_eV_per_atom": -0.349, "structure_is_by_analogy": true}, {"formula": "Cs3SnSe3", "space_group": "C2/c", "share_of_atoms": 0.333, "formation_energy_eV_per_atom": -1.247, "structure_is_by_analogy": true}, {"formula": "Cs2SnAs2", "space_group": "Ibam", "share_of_atoms": 0.174, "formation_energy_eV_per_atom": -0.598, "structure_is_from": "the Materials Project"}, {"formula": "Cs3As7", "space_group": "Pbca", "share_of_atoms": 0.018, "formation_energy_eV_per_atom": -0.496, "structure_is_from": "the Materials Project"}], "energy_above_that_mixture_meV_per_atom": 112}, "notes_on_the_results": {"notes": ["Through its 3 As and 1 Se, Sn shares edges with 2 Sn, and corners with 3 Sn (Sn–As/Se–Sn 110 to 180°). That count leaves out Cs.", "The formation energy is relative to bcc Cs, grey Sn, grey As and trigonal Se.", "No moments survive from a start with parallel spins.", "Its electrons could fill whole bands, but these overlap the next by at least 0.77 eV."], "on_the_method": {"known_error": "On compounds with a large volume per atom in our tests, it missed measured formation enthalpies by 0.06 eV per atom and volumes by 1.7% on average. Its competing phases and elements may have used any of our builds. Put on one zero, their energies agreed within 0.13 meV per atom in nine of ten, but about one magnetic run in fifty ended in another state."}}, "run_times": {"relaxation_and_ground_state": ["The learned potential PET-MAD, first guess at the structure, which DFT may not use (7 atoms): 9 s on 4 vCPUs (Intel Xeon).", "r²SCAN+rVV10 single point, 2 runs (7 atoms): 15 s (135 k-points, light settings) and 34 s (45 k-points, spin-polarised) on 4 vCPUs (Intel Xeon).", "r²SCAN+rVV10 single point (7 atoms, 135 k-points, spin-polarised, light settings): 19 s on 16 vCPUs (Intel Xeon).", "r²SCAN+rVV10 relaxation, 3 runs (7 atoms): from 20 s (144 k-points, 8 steps) to 90 s (384 k-points, 6 steps) on 16 vCPUs (Intel Xeon), summing to 2.2 min.", "r²SCAN+rVV10 single point with band energies (7 atoms, 189 k-points, bands at 254 k-points): 24 s on 16 vCPUs (Intel Xeon).", "r²SCAN+rVV10 single point with density of states (7 atoms, 108 k-points, 864-point k-mesh for the density of states): 13 s on 16 vCPUs (Intel Xeon).", "r²SCAN+rVV10+SOC single point with density of states (7 atoms, 108 k-points, 864-point k-mesh for the density of states): 47 s on 16 vCPUs (Intel Xeon).", "Together these used 67 vCPU-minutes."]}}